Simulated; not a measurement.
{"formula": "Tl2Pb2USe6", "space_group": "C2/m", "property": "orbital make-up of the electronic states", "method": {"name": "r²SCAN+rVV10, with Löwdin's projections of the states", "program": "our DFT code", "known_error": "In our tests on 61 crystals, our DFT code and VASP agreed within 0.05 eV on a centre and 1 point on a share nine times in ten, but another choice of orbitals often changes a share by 10 to 60% of itself, and typically moves a centre by 0.1 eV, or by 0.3 for an early metal's d and 0.7 for a metal's p."}, "notes": ["Our DFT code projects the states on free atoms' orbitals, made orthogonal by Löwdin's method, and our own script averages over energy, so counts and shares are approximate.", "A shell's centre is the mean energy of the middle 80% of its filled states, over all its element's atoms, and its marks are the means around their 10% and 90% points. Its count includes its share of the bonds, so a formally empty shell has one too.", "Energies are from the valence-band top, and states are counted down to −12 eV, or −17 for Tl 6s, Tl 6p, Pb 6s, Pb 6p, U 6d and Se 4p. A shell may have gaps between its marks, so its centre is a mean and needn't be a level. Weight in a distant band can pull a mark far out, and the centre too.", "In reality the 5f states of U are much changed by spin–orbit coupling and by correlation, which are left out, so their figures are only a rough guide.", "The shares of the highest filled and the lowest empty state are means over any states that are degenerate with them. Those within 0.3 eV can differ, since a flatter band nearby can outweigh that state.", "The rest of the states lies in shells that aren't named, such as most elements' outer s, or in no orbital, as between the atoms. Most metals' empty p shells aren't projected on, so their neighbours' counts and shares take in part of that weight.", "The d shell of U is wide enough to take in part of the neighbours' states, so its weight in the filled states can be too high.", "These states are calculated without spin–orbit coupling, which would split Pb 6p, Se 4p and Tl 6p.", "The remaining notes are on the crystal's structure and ground state.", "Without spin–orbit coupling, the gap in r²SCAN+rVV10 of a compound of Pb, Bi or Po can be far wider than the real one, as it is in PbTe and Bi₂Te₃.", "With spin–orbit coupling a gap in r²SCAN+rVV10 is usually too narrow, so it needn't be nearer the real one than the gap without."], "structure": {"cell": {"a": 7.428, "b": 12.755, "c": 7.798, "beta": 109.62}, "sites": [["Tl", "4g", 0, 0.1735, 0], ["Pb", "4h", 0, 0.3299, 0.5], ["U", "2c", 0, 0, 0.5], ["Se", "4i", 0.2189, 0, 0.2845], ["Se", "8j", 0.2253, 0.1486, 0.7133]], "relaxed_in": "r²SCAN+rVV10", "starting_structure": "a calculated one from the Alexandria database"}, "values": {"filled_shells": {"Tl 6s": {"electrons_per_atom": 1.9, "centre_eV": -3.98, "lower_mark_eV": -5.2, "upper_mark_eV": -0.4}, "Tl 6p": {"electrons_per_atom": 1.0, "centre_eV": null, "lower_mark_eV": null, "upper_mark_eV": -0.9}, "Pb 6s": {"electrons_per_atom": 1.9, "centre_eV": -6.62, "lower_mark_eV": -8.7, "upper_mark_eV": -0.7}, "Pb 6p": {"electrons_per_atom": 1.6, "centre_eV": null, "lower_mark_eV": null, "upper_mark_eV": -1.1}, "U 6d": {"electrons_per_atom": 2.9, "centre_eV": null, "lower_mark_eV": null, "upper_mark_eV": -0.6}, "U 5f": {"electrons_per_atom": 2.8, "centre_eV": -0.79, "lower_mark_eV": -1.9, "upper_mark_eV": -0.1}, "Se 4p": {"electrons_per_atom": 4.4, "centre_eV": -1.64, "lower_mark_eV": -3.8, "upper_mark_eV": -0.4}}, "shares_within_0.3_eV_of_the_valence_band_top_percent": {"Se 4p": 52, "U 5f": 21, "Tl 6s": 10, "Pb 6s": 8, "U 6d": 5, "Tl 6p": 1, "Pb 6p": 1, "the rest": 2}, "shares_within_0.3_eV_of_the_conduction_band_bottom_percent": {"U 5f": 95, "Se 4p": 2, "Pb 6p": 2, "the rest": 1}, "shares_of_the_highest_filled_state_percent": {"Se 4p": 53, "U 5f": 31, "Pb 6s": 13, "Tl 6p": 1, "Tl 6s": 1, "the rest": 1}, "shares_of_the_lowest_empty_state_percent": {"U 5f": 99}}, "ground_state": {"method": "r²SCAN+rVV10", "program": "our DFT code", "energy_above_hull_meV_per_atom": 60, "magnetic_order": "none"}, "notes_on_the_results": {"notes": ["Part of Tl 6p lies far down, among the s bands, which pull its lower mark down to −12.0 eV, and can pull its centre too, which comes out at −3.77 eV, so neither is given as a value.", "Part of Pb 6p lies far down, among the s bands, which pull its lower mark down to −11.3 eV, and can pull its centre too, which comes out at −3.23 eV, so neither is given as a value.", "Part of U 6d lies far down, among the s bands, which pull its lower mark down to −12.1 eV, and can pull its centre too, which comes out at −3.82 eV, so neither is given as a value."]}, "run_times": {"this_property": ["Our DFT code, r²SCAN+rVV10 single point with density of states (11 atoms, 100 k-points, 648-point k-mesh for the density of states): 65 s on 16 vCPUs (Intel Xeon)."]}}